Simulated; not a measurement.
{"formula": "La4Co3FeO12", "space_group": "P-1", "property": "band gap", "method": {"name": "HSE06, without phonons or spin–orbit coupling", "program": "dft", "known_error": "In our tests on 44 magnetic insulators of 3d metals, HSE06 missed the measured gap, mostly an edge of absorption, by 0.7 eV on average, and was usually too wide."}, "notes": ["Whether the gap is direct is left open, since the calculated cell is nearly 2 copies of a smaller one, whose bands it folds together.", "The remaining notes are on the crystal's structure and ground state.", "r²SCAN+U can choose the wrong magnetic order, or give one to a crystal that really has none."], "structure": {"cell": {"a": 5.451, "b": 5.518, "c": 7.669, "alpha": 90.12, "beta": 91.09, "gamma": 89.95}, "sites": [["La", "2i", 0.0048, 0.5002, 0.7526], ["La", "2i", 0.4978, 0.0014, 0.2493], ["Co", "1a", 0, 0, 0], ["Co", "1b", 0, 0, 0.5], ["Co", "1e", 0.5, 0.5, 0], ["Fe", "1h", 0.5, 0.5, 0.5], ["O", "2i", 0.0022, 0.0527, 0.2489], ["O", "2i", 0.216, 0.7063, 0.0249], ["O", "2i", 0.218, 0.2726, 0.5277], ["O", "2i", 0.292, 0.2183, 0.9721], ["O", "2i", 0.2739, 0.7834, 0.4744], ["O", "2i", 0.4993, 0.555, 0.7537]], "relaxed_in": "r²SCAN+U (U = 2.3 eV on Co and 2.5 eV on Fe)", "starting_structure": "a calculated one from the Materials Project"}, "values": {"gap_type": null, "least_direct_gap_eV": null, "sizes_of_the_largest_moments_within_atomic_spheres_μB": {"Fe": 3.96, "Co": 3.04, "O": 0.14}}, "ground_state": {"method": "r²SCAN+U", "program": "dft", "energy_above_hull_meV_per_atom": 0, "band_gap_eV": 1.32, "magnetic_order": "ferromagnetic", "kind_of_order_is_decided_in_this_method": false}, "run_times": {"this_property": ["HSE06 single point with band energies (20 atoms, 32 k-points, bands at 2 k-points, spin-polarised): 99 s on 16 vCPUs (AMD EPYC)."]}}